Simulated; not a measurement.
{"formula": "Mn3Fe", "space_group": "Cmmm", "property": "Bader charges", "method": {"name": "r²SCAN, with Bader's analysis of the density", "program": "our DFT code", "known_error": "In our tests on over 100 crystals, our DFT code's and VASP's mean charges of an element differed by 0.01 e in the median, and by about 0.3 e at most, in perchlorates, where our DFT code's match a calculation with all the electrons."}, "notes": ["Sites are numbered by element in the order of the structure's list, and are given only where an element's atoms differ by 0.05 e or more.", "A Bader charge is not an oxidation state: in a salt it's usually smaller, and in an alloy it also counts how the atoms share the space.", "Our own script averages the atoms' charges, and gives any maximum of the density on a bond between two like atoms of a non-metal or metalloid to those atoms.", "Electrons between the atoms, as in an electride, count as an atom's unless the density has a maximum there.", "The remaining notes are on the crystal's structure and ground state.", "r²SCAN puts the magnetic metals Cr, Fe and Co too low in energy beside many of their compounds, so one that has been made can seem unstable, most of all where that element is among its competing phases.", "r²SCAN can give a metal moments that are too large, or that the real one lacks, and can choose the wrong order.", "r²SCAN's large moments on Mn made several metals' volumes over 5% too large in our tests."], "caution": "The crystal's structure or ground state is in some doubt; see the notes after the results.", "structure": {"cell": {"a": 5.342, "b": 7.576, "c": 2.67}, "sites": [["Mn", "2a", 0, 0, 0], ["Mn", "4f", 0.25, 0.25, 0.5], ["Fe", "2b", 0.5, 0, 0]], "relaxed_in": "r²SCAN", "starting_structure": "a calculated one from the Alexandria database"}, "values": {"mean_charges_e": {"Mn": 0.09, "Fe": -0.27}, "charges_of_unlike_sites_e": {"Mn1": 0.05, "Mn2": 0.11}, "mean_basin_volumes_Å3": {"Mn": 13.3, "Fe": 14.2}}, "ground_state": {"method": "r²SCAN", "program": "our DFT code", "energy_above_hull_meV_per_atom": 93, "magnetic_order": "antiferromagnetic"}, "notes_on_the_results": {"notes": ["The remaining notes are on the crystal's structure and ground state.", "Another structure of this formula, one built by analogy with a form of FeNi₃, in space group P4/mmm, lies 43 meV per atom below the crystal.", "In its magnetic order, a distortion shifts atoms by up to 0.06 Å, which is averaged out in the structure that is given."]}, "run_times": {"this_property": ["Our DFT code, r²SCAN single point with Bader charges (8 atoms, 784 k-points, spin-polarised): 33 s on 16 vCPUs (AMD EPYC)."]}}